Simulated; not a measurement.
{"formula": "Sc4Pd3Au2", "space_group": "C2/m", "property": "orbital make-up of the electronic states", "method": {"name": "r²SCAN, with Löwdin's projections of the states", "program": "our DFT code", "known_error": "In our tests on 61 crystals, our DFT code and VASP agreed within 0.05 eV on a centre and 1 point on a share nine times in ten, but another choice of orbitals often changes a share by 10 to 60% of itself, and typically moves a centre by 0.1 eV, or by 0.3 for an early metal's d and 0.7 for a metal's p."}, "notes": ["Our DFT code projects the states on free atoms' orbitals, made orthogonal by Löwdin's method, and our own script averages over energy, so counts and shares are approximate.", "A shell's centre is the mean energy of the middle 80% of its filled states, over all its element's atoms, and its marks are the means around their 10% and 90% points. Its count includes its share of the bonds, so a formally empty shell has one too.", "Energies are from the Fermi level, and states are counted down to −12 eV, or −17 for Sc 3d. A shell may have gaps between its marks, so its centre is a mean and needn't be a level. Weight in a distant band can pull a mark far out, and the centre too.", "Densities of states are of both spins, and are converged to about 5%, except beside narrow peaks and in dips. Those at the Fermi level are averaged over about 0.1 eV, so beside a steep edge they take in its tail.", "The rest of the states lies in shells that aren't named, such as most elements' outer s, or in no orbital, as between the atoms. Most metals' empty p shells aren't projected on, so their neighbours' counts and shares take in part of that weight.", "The d shell of Sc is wide enough to take in part of the neighbours' states, so its weight in the filled states and at the Fermi level can be too high.", "These states are calculated without spin–orbit coupling, which would split Au 5d."], "structure": {"cell": {"a": 8.703, "b": 4.394, "c": 8.622, "beta": 99.49}, "sites": [["Sc", "4i", 0.042, 0, 0.3408], ["Sc", "4i", 0.3497, 0, 0.115], ["Pd", "2a", 0, 0, 0], ["Pd", "4i", 0.3443, 0, 0.4436], ["Au", "4i", 0.3043, 0, 0.782]], "relaxed_in": "r²SCAN", "starting_structure": "a calculated one from the Alexandria database"}, "values": {"filled_shells": {"Sc 3d": {"electrons_per_atom": 1.8, "centre_eV": -2.39, "lower_mark_eV": -5.6, "upper_mark_eV": -0.3}, "Pd 4d": {"electrons_per_atom": 9.3, "centre_eV": -3.25, "lower_mark_eV": -4.6, "upper_mark_eV": -2.0}, "Au 5d": {"electrons_per_atom": 9.6, "centre_eV": -5.4, "lower_mark_eV": -5.8, "upper_mark_eV": -3.9}}, "states_at_the_fermi_level_per_eV_per_atom": 0.54, "mean_states_per_eV_per_atom_in_ranges_from_the_fermi_level": {"−1.5 to 0 eV": 0.47, "−0.3 to 0 eV": 0.58, "0 to 0.3 eV": 0.55, "0 to 1.5 eV": 0.96}, "shares_at_the_fermi_level_percent": {"Sc 3d": 56, "Pd 4d": 9, "Au 5d": 3, "the rest": 32}, "states_at_the_fermi_level_per_eV_per_atom_of_its_element": {"Sc 3d": 0.68, "Pd 4d": 0.15, "Au 5d": 0.079}}, "ground_state": {"method": "r²SCAN", "program": "our DFT code", "energy_above_hull_meV_per_atom": 80, "magnetic_order": "none"}, "notes_on_the_results": {"notes": ["Within 1.5 eV of the Fermi level the density of states, per eV and atom and averaged over about 0.1 eV, is highest (1.31) at +1.15 eV. Within 1.5 eV of the Fermi level it is lowest (0.34) at −1.30 eV."]}, "run_times": {"this_property": ["Our DFT code, r²SCAN single point with density of states (9 atoms, 324 k-points, 2,312-point k-mesh for the density of states): 42 s on 16 vCPUs (AMD EPYC)."]}}